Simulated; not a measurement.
{"formula": "LiCu2O2", "space_group": "Pnma", "property": "electric field gradients and quadrupole couplings", "method": {"name": "r²SCAN+U (U = 3 eV on Cu)", "program": "dft", "known_error": "In our tests on 74 crystals, none a known magnet or with a U, 83 quadrupole couplings lay typically 10% from the measured ones, but small ones can be far off, and in four salts with nearly degenerate d orbitals Fe's Mössbauer splittings were mostly 1.6 to 3 times too large."}, "notes": ["The gradients are for atoms at rest. Vzz is the tensor's principal value of largest size. A coupling is the size of eQVzz/h, for the isotope's tabulated quadrupole moment Q (Stone, IAEA, INDC(NDS)-0833, 2021). A site's number counts its element's sites in the structure's order.", "The gradients are those of the magnetic state, whose order, uneven filling of the orbitals or slight distortion can give a site a gradient or an asymmetry that the structure's symmetry forbids. Where it makes a site's atoms differ, the largest is given. An NQR line leaves out the hyperfine field of that order, which would split it.", "The remaining notes are on the crystal's structure and ground state.", "In our tests on ten oxides and oxychlorides of divalent Cu, the gap in r²SCAN with a U missed measured ones by 0.4 eV on average, and was from 1.0 too narrow to 0.4 too wide.", "r²SCAN+U can choose the wrong magnetic order, or give one to a crystal that really has none."], "caution": "The crystal's structure or ground state is in some doubt; see the notes after the results.", "values": {"sites": {"Li": {"Vzz_1e21_V_per_m2": 0.127, "asymmetry": 0.28, "isotope": "7Li", "quadrupole_coupling_size_MHz": 0.123, "highest_NQR_line_MHz": 0.062}, "Cu1": {"Vzz_1e21_V_per_m2": -8.12, "asymmetry": 0.05, "Vzz_axis": "at 89° to its shortest bond (to O)", "isotope": "63Cu", "quadrupole_coupling_size_MHz": 43.2, "highest_NQR_line_MHz": 21.6}, "Cu2": {"Vzz_1e21_V_per_m2": -10.2, "asymmetry": 0.02, "Vzz_axis": "along c (towards a neighbouring O)", "isotope": "63Cu", "quadrupole_coupling_size_MHz": 54.0, "highest_NQR_line_MHz": 27.0}, "O1": {"Vzz_1e21_V_per_m2": 2.25, "asymmetry": 0.5, "isotope": "17O", "quadrupole_coupling_size_MHz": 1.39, "highest_NQR_line_MHz": 0.399}, "O2": {"Vzz_1e21_V_per_m2": 1.62, "asymmetry": 0.55, "isotope": "17O", "quadrupole_coupling_size_MHz": 1.01, "highest_NQR_line_MHz": 0.286}}}, "structure": {"cell": {"a": 5.669, "b": 2.841, "c": 12.443}, "sites": [["Li", "4c", 0.1293, 0.25, 0.0718], ["Cu", "4c", 0.1229, 0.25, 0.4036], ["Cu", "4c", 0.1226, 0.25, 0.7562], ["O", "4c", 0.1161, 0.25, 0.6064], ["O", "4c", 0.1351, 0.25, 0.907]], "relaxed_in": "r²SCAN+U (U = 3 eV on Cu)", "starting_structure": "a calculated one from the Materials Project"}, "ground_state": {"method": "r²SCAN+U", "program": "dft", "energy_above_hull_meV_per_atom": 0, "magnetic_order": "antiferromagnetic"}, "notes_on_the_results": {"notes": ["By Löwdin's projections, Cu1's d orbitals hold 9.34 electrons, and dxy + dx²−y² − (dxz + dyz)/2 − dz² is −0.55, with z along the axis of Vzz; Cu2's d orbitals hold 9.72 electrons, and dxy + dx²−y² − (dxz + dyz)/2 − dz² is +0.23, with z along the axis of Vzz. These counts move charge from anions to cations, so they compare only between sites with like neighbours, and to about 0.03 electron. A positive imbalance makes Vzz more positive, but uneven p orbitals, which aren't counted, often outweigh it.", "The remaining notes are on the crystal's structure and ground state.", "The electrons with a U may settle in several states, and this is the lowest that a search found in this cell."]}, "run_times": {"this_property": ["r²SCAN+U single point with electric field gradients (40 atoms, 112 k-points, spin-polarised): 63 s on 16 vCPUs (AMD EPYC).", "r²SCAN+U single point (40 atoms, 112 k-points, spin-polarised): 91 s on 16 vCPUs (AMD EPYC).", "Together these used 41 vCPU-minutes."]}}